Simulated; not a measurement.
{"formula": "LaYSeS", "space_group": "R3m", "property": "Bader charges", "method": {"name": "r²SCAN, with Bader's analysis of the density", "program": "our DFT code", "known_error": "In our tests on over 100 crystals, our DFT code's and VASP's mean charges of an element differed by 0.01 e in the median, and by about 0.3 e at most, in perchlorates, where our DFT code's match a calculation with all the electrons."}, "notes": ["A Bader charge is not an oxidation state: in a salt it's usually smaller, and in an alloy it also counts how the atoms share the space.", "Our own script averages the atoms' charges, and gives any maximum of the density on a bond between two like atoms of a non-metal or metalloid to those atoms.", "Electrons between the atoms, as in an electride, count as an atom's unless the density has a maximum there."], "values": {"mean_charges_e": {"La": 1.46, "Y": 1.77, "Se": -1.5, "S": -1.73}, "mean_basin_volumes_Å3": {"La": 23.4, "Y": 15.8, "Se": 32.2, "S": 27.4}}, "structure": {"cell": {"a": 4.079, "c": 20.566}, "sites": [["La", "3a", 0, 0, 0], ["Y", "3a", 0, 0, 0.4848], ["Se", "3a", 0, 0, 0.2362], ["S", "3a", 0, 0, 0.75]], "relaxed_in": "r²SCAN", "starting_structure": "a calculated one from the Alexandria database"}, "ground_state": {"method": "r²SCAN", "program": "our DFT code", "energy_above_hull_meV_per_atom": 6, "magnetic_order": "none"}, "run_times": {"this_property": ["Our DFT code, r²SCAN single point with Bader charges (4 atoms, 2,048 k-points): 31 s on 4 vCPUs (AMD EPYC)."]}}